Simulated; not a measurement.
{"material": "amorphous SiO₂/largely crystalline HfO₂ with an oxide layer of 75% Tb and 25% Pr", "family": "dipole layers between amorphous silica and largely crystalline hafnia", "design": {"dopant": "Pr", "codopant": "Tb", "share": 75}, "added_cations_1e14_per_cm2": {"Pr": 1.81, "Tb": 5.44}, "method": "Learned potentials made this structure. NEP89 quenched the two films, and PET-MAD relaxed them, and then, with every mass set to 25 u, melted the middle of the stack at 5000 K, held it at 3200 K for 4.5 ps, cooled it to 1400 K in 9 ps and then to 100 K, and relaxed it. r²SCAN in our DFT code at 500 eV (PAW, Γ point, dipole correction) then relaxed it for up to 12 steps, towards 0.12 eV/Å. Atoms tagged 0 stayed where the potentials put them, and those tagged 2 moved as one body. The undoped stacks' and crystalline oxides' values were calculated beforehand in our DFT code, with the same PAW files. A threshold shift is the vacuum step of a blank, which is the same stack with a layer of HfO₂, less this stack's. The learned potential is poor for open 4f shells, so it melted La in place of Pr, and only the DFT relaxation tells the two apart. There Pr is trivalent, with its 4f electrons held in the core, so their levels are left out of the gap. The learned potential is poor for open 4f shells, so it melted Y in place of Tb, and only the DFT relaxation tells the two apart. There Tb is trivalent, with its 4f electrons held in the core, so their levels are left out of the gap.", "check_against_measurements": "This method missed its check: for six elements, differences between mean shifts were 0.32 V off, where 0.25 was allowed and predicting no change gives 0.44. That supports a large change's direction, and not its size. The other quantities are unchecked. No measured shift was compared for Pr. No measured shift was compared for Tb.", "limits": "There is no silicon channel, gate metal or fixed charge, and the layer was put at the interface by hand. The potentials have no explicit long-range electrostatics. PET-MAD's energies favour large dipoles more than r²SCAN's do, so it probably exaggerates differences between layers. The slab's free faces can set its gap. The melt's height is fixed by an assumed volume for each oxide, which the added thickness mostly repeats.", "note": "This is one small glass. Its step scatters from glass to glass by 0.6 to 1.2 V, depending on the layer, so only the mean of many is a prediction. A state's shares are as our DFT code divides it among the atoms, and another division would give other shares.", "caution": "Some of these results are doubtful; see the notes after them.", "zero_of_the_shifts": "The blank only adds HfO₂ to HfO₂, which should shift nothing, yet its vacuum step lies 0.26 ± 0.05 V from that of the stack with no layer, for an unknown cause. So the zero of these shifts is unsure by about that much, and those from the blank were mostly more negative than the measured ones.", "threshold_shift_of_all_cells_V": {"mean": -0.464, "standard_error": 0.074, "cells": 128, "mean_from_the_stack_with_no_layer": -0.199}, "r2SCAN": {"vacuum_step_hafnia_less_silica_eV": 0.77, "slab_gap_eV": 2.784, "highest_filled_state_shares": {"O": 0.96, "Si": 0.0, "Hf": 0.04, "Tb": 0.0, "Pr": 0.0}, "lowest_empty_state_shares": {"O": 0.58, "Si": 0.41, "Hf": 0.0, "Tb": 0.01, "Pr": 0.0}, "threshold_shift_V": -1.825, "largest_force_left_eV_per_angstrom": 0.11, "dopants": {"Pr": {"effective_coordination_number": 4.23, "oxygen_bond_angstrom": 2.362, "share_of_its_oxygens_on_Si": 0.7, "share_of_its_oxygens_on_Hf": 0.3}, "Tb": {"effective_coordination_number": 5.1, "oxygen_bond_angstrom": 2.259, "share_of_its_oxygens_on_Si": 0.38, "share_of_its_oxygens_on_Hf": 0.69}}, "Si_O_Si_bridges": 41, "oxygens_on_one_Si": 13, "O_O_bonds": 0}, "structure_from_the_learned_potentials": {"cell_angstrom": [10.5, 10.5, 30.0], "elements": "O Si O O O Si Si Si Si O O Si O O Si O O Si O O O Si O O O O O Si Si Si O O O O O Si O Si O Si O O O Si Si O O O Si Si O O Si O Si O O O O O O Si O O Si O O O O O O Si Hf O O Hf O Hf O Hf O O Hf O Hf O O O O O Hf Hf Hf O O Hf O O O Hf O Hf O Hf O O O O Hf Hf Hf Hf O Hf O O O Hf O O O O O Hf O Hf O O O O Hf O O O O Hf O O O O O Hf O O Tb Tb Tb O O Pr O O Tb O O O O Tb O O O Tb O Pr", "tags": "00010110100001111010110111100011010001011100000110011110100001100101011122221121112222111111222122112222111122111222211221212211111221112122221111111111111111111111", "positions_angstrom": [[9.705, 2.914, 5.555], [5.353, 4.503, 6.966], [2.316, 9.972, 6.08], [5.989, 3.719, 10.858], [0.91, 6.389, 7.895], [8.428, 6.637, 12.081], [5.695, 2.238, 14.395], [0.956, 6.766, 6.296], [10.297, 8.781, 13.374], [6.154, 0.969, 8.161], [7.594, 1.298, 5.993], [10.492, 2.656, 8.705], [0.578, 3.699, 7.61], [6.156, 8.996, 9.533], [4.853, 2.674, 11.39], [1.742, 7.342, 10.322], [2.14, 9.932, 10.352], [9.18, 1.547, 6.331], [3.664, 8.625, 11.989], [6.654, 5.392, 6.586], [0.951, 4.229, 12.029], [2.228, 8.58, 11.257], [1.204, 1.643, 9.083], [1.335, 1.183, 12.536], [0.203, 2.766, 16.612], [3.354, 5.655, 11.992], [8.986, 5.114, 11.738], [7.882, 5.614, 7.592], [3.874, 9.891, 6.616], [2.011, 6.292, 9.081], [9.497, 7.44, 12.976], [6.136, 6.324, 10.16], [5.508, 2.968, 6.449], [0.071, 8.708, 14.94], [10.183, 0.298, 5.982], [0.75, 9.684, 6.545], [4.953, 0.424, 5.913], [7.065, 7.694, 9.587], [9.308, 1.839, 7.93], [2.446, 4.528, 11.358], [10.176, 0.304, 10.576], [3.337, 3.169, 11.354], [0.666, 5.363, 5.473], [6.073, 1.426, 6.595], [3.725, 6.947, 6.778], [9.153, 5.271, 6.747], [5.13, 4.514, 8.587], [2.098, 4.846, 9.782], [9.946, 3.841, 11.493], [10.303, 4.247, 6.288], [4.221, 5.457, 6.321], [9.911, 3.446, 9.955], [0.928, 0.103, 9.525], [9.578, 10.236, 13.027], [6.291, 4.764, 9.664], [3.804, 10.355, 8.18], [9.602, 2.445, 12.336], [2.442, 7.147, 5.842], [4.506, 8.368, 6.541], [0.769, 9.697, 8.178], [0.193, 8.203, 6.079], [0.765, 1.234, 16.657], [1.055, 1.069, 15.064], [7.91, 7.113, 8.242], [4.909, 0.551, 9.13], [1.21, 8.761, 12.54], [7.689, 4.542, 8.813], [4.733, 1.298, 10.466], [3.37, 6.848, 8.375], [5.346, 2.151, 12.791], [8.192, 7.6, 10.787], [10.329, 0.9, 12.112], [1.035, 6.516, 24.088], [1.027, 2.514, 22.52], [1.035, 5.039, 22.704], [4.533, 1.262, 24.101], [9.783, 3.675, 20.972], [2.681, 10.054, 19.054], [2.785, 5.366, 24.521], [0.885, 2.579, 20.394], [8.116, 9.192, 18.739], [6.36, 3.986, 20.85], [6.282, 3.925, 22.994], [6.285, 0.114, 24.527], [1.031, 1.259, 24.1], [8.031, 10.293, 22.706], [1.26, 0.639, 19.92], [5.278, 3.522, 18.599], [3.062, 9.106, 20.773], [2.347, 4.308, 14.431], [6.734, 5.158, 18.605], [4.791, 2.688, 20.359], [8.034, 6.515, 24.091], [4.53, 7.763, 22.513], [1.033, 10.294, 22.699], [3.825, 4.936, 15.47], [2.782, 2.556, 24.475], [8.028, 2.516, 22.515], [2.221, 0.927, 17.367], [9.979, 10.038, 19.224], [6.286, 7.805, 24.468], [8.032, 1.264, 24.099], [4.534, 10.29, 22.712], [2.783, 3.924, 22.999], [2.991, 6.45, 16.706], [0.805, 3.831, 18.839], [9.431, 4.558, 15.268], [6.47, 1.451, 20.412], [6.283, 9.177, 22.996], [9.782, 9.18, 22.985], [4.709, 7.8, 16.514], [2.244, 5.133, 18.309], [3.168, 3.852, 17.068], [4.534, 6.51, 24.096], [2.777, 7.808, 24.466], [9.776, 2.56, 24.477], [8.029, 7.765, 22.506], [9.66, 4.484, 17.298], [3.145, 6.177, 19.721], [9.784, 5.37, 24.518], [4.532, 5.039, 22.705], [6.028, 6.748, 19.619], [9.784, 7.811, 24.456], [4.369, 7.559, 20.381], [4.53, 2.512, 22.516], [2.782, 9.176, 22.991], [0.568, 5.966, 17.447], [4.739, 6.582, 14.556], [9.635, 8.886, 20.818], [6.205, 8.868, 20.893], [7.949, 7.727, 20.352], [9.784, 0.116, 24.516], [6.283, 5.364, 24.519], [8.047, 5.731, 17.133], [5.514, 5.86, 16.938], [8.066, 2.74, 20.363], [2.778, 0.114, 24.52], [2.806, 3.334, 20.702], [8.033, 5.043, 22.703], [1.035, 7.765, 22.502], [6.28, 2.556, 24.47], [9.781, 3.927, 23.0], [7.087, 1.529, 14.676], [9.395, 1.321, 19.898], [4.344, 1.965, 17.211], [7.067, 5.94, 15.269], [4.949, 6.922, 12.41], [4.374, 8.708, 18.449], [3.198, 8.92, 15.713], [2.813, 0.014, 13.997], [4.148, 1.022, 19.245], [7.095, 6.44, 12.97], [0.511, 3.253, 14.423], [10.033, 0.295, 17.194], [4.388, 1.461, 15.028], [8.389, 6.001, 19.685], [1.117, 8.936, 18.395], [6.142, 10.253, 19.18], [8.17, 3.55, 18.504], [6.54, 8.239, 15.812], [5.561, 3.802, 14.949], [1.282, 7.875, 16.517], [6.157, 0.587, 17.203], [7.818, 10.298, 15.979]]}, "structure_after_r2SCAN": {"cell_angstrom": [10.5, 10.5, 30.0], "elements": "O Si O O O Si Si Si Si O O Si O O Si O O Si O O O Si O O O O O Si Si Si O O O O O Si O Si O Si O O O Si Si O O O Si Si O O Si O Si O O O O O O Si O O Si O O O O O O Si Hf O O Hf O Hf O Hf O O Hf O Hf O O O O O Hf Hf Hf O O Hf O O O Hf O Hf O Hf O O O O Hf Hf Hf Hf O Hf O O O Hf O O O O O Hf O Hf O O O O Hf O O O O Hf O O O O O Hf O O Tb Tb Tb O O Pr O O Tb O O O O Tb O O O Tb O Pr", "tags": "00010110100001111010110111100011010001011100000110011110100001100101011122221121112222111111222122112222111122111222211221212211111221112122221111111111111111111111", "positions_angstrom": [[9.705, 2.914, 5.555], [5.353, 4.503, 6.966], [2.316, 9.972, 6.08], [5.999, 3.722, 10.858], [0.91, 6.389, 7.895], [8.444, 6.6, 12.064], [5.792, 2.09, 14.401], [0.956, 6.766, 6.296], [10.318, 8.73, 13.382], [6.154, 0.969, 8.161], [7.594, 1.298, 5.993], [10.492, 2.656, 8.705], [0.578, 3.699, 7.61], [6.156, 9.002, 9.516], [4.882, 2.665, 11.409], [1.747, 7.352, 10.313], [2.159, 9.925, 10.35], [9.18, 1.547, 6.331], [3.677, 8.64, 12.016], [6.654, 5.392, 6.586], [0.972, 4.186, 12.021], [2.247, 8.574, 11.267], [1.204, 1.643, 9.083], [1.336, 1.17, 12.576], [0.32, 2.601, 16.638], [3.339, 5.667, 11.965], [9.0, 5.08, 11.72], [7.882, 5.614, 7.592], [3.874, 9.891, 6.616], [2.011, 6.292, 9.081], [9.545, 7.397, 12.918], [6.128, 6.327, 10.136], [5.508, 2.968, 6.449], [0.053, 8.6, 14.947], [10.183, 0.298, 5.982], [0.75, 9.684, 6.545], [4.953, 0.424, 5.913], [7.057, 7.691, 9.588], [9.308, 1.839, 7.93], [2.456, 4.51, 11.352], [10.193, 0.274, 10.582], [3.368, 3.165, 11.344], [0.666, 5.363, 5.473], [6.073, 1.426, 6.595], [3.725, 6.947, 6.778], [9.153, 5.271, 6.747], [5.13, 4.514, 8.587], [2.098, 4.842, 9.771], [9.96, 3.803, 11.507], [10.303, 4.247, 6.288], [4.221, 5.457, 6.321], [9.918, 3.437, 9.956], [0.941, 0.099, 9.535], [9.604, 10.185, 13.031], [6.292, 4.765, 9.666], [3.804, 10.355, 8.18], [9.603, 2.398, 12.316], [2.442, 7.147, 5.842], [4.506, 8.368, 6.541], [0.769, 9.697, 8.178], [0.193, 8.203, 6.079], [0.881, 1.069, 16.688], [1.161, 0.899, 15.093], [7.91, 7.113, 8.242], [4.909, 0.551, 9.13], [1.235, 8.737, 12.551], [7.689, 4.542, 8.813], [4.772, 1.298, 10.469], [3.37, 6.848, 8.375], [5.403, 2.153, 12.798], [8.188, 7.574, 10.778], [10.346, 0.863, 12.128], [1.222, 6.337, 24.127], [1.214, 2.335, 22.559], [1.222, 4.86, 22.743], [4.72, 1.083, 24.14], [9.966, 3.499, 21.006], [2.827, 9.899, 19.116], [2.972, 5.186, 24.559], [1.068, 2.431, 20.437], [8.279, 9.02, 18.751], [6.535, 3.83, 20.87], [6.47, 3.746, 23.033], [6.472, -0.065, 24.566], [1.219, 1.08, 24.139], [8.218, 10.113, 22.745], [1.411, 0.48, 19.973], [5.424, 3.367, 18.619], [3.245, 8.944, 20.806], [2.487, 4.146, 14.438], [6.875, 4.994, 18.645], [4.964, 2.537, 20.395], [8.221, 6.336, 24.13], [4.717, 7.584, 22.552], [1.22, 10.115, 22.738], [3.931, 4.788, 15.526], [2.969, 2.377, 24.514], [8.216, 2.336, 22.554], [2.334, 0.781, 17.403], [10.125, 9.873, 19.261], [6.473, 7.626, 24.507], [8.22, 1.084, 24.138], [4.721, 10.111, 22.75], [2.97, 3.744, 23.038], [3.094, 6.329, 16.719], [0.954, 3.69, 18.869], [9.563, 4.41, 15.278], [6.629, 1.301, 20.443], [6.47, 8.998, 23.035], [9.97, 9.001, 23.024], [4.803, 7.666, 16.552], [2.35, 5.015, 18.346], [3.283, 3.733, 17.116], [4.721, 6.331, 24.134], [2.964, 7.629, 24.504], [9.963, 2.38, 24.516], [8.216, 7.586, 22.545], [9.787, 4.333, 17.323], [3.313, 6.043, 19.73], [9.972, 5.191, 24.557], [4.72, 4.86, 22.744], [6.188, 6.596, 19.638], [9.971, 7.631, 24.494], [4.543, 7.396, 20.435], [4.717, 2.332, 22.554], [2.969, 8.997, 23.03], [0.682, 5.827, 17.445], [4.823, 6.422, 14.578], [9.806, 8.718, 20.84], [6.381, 8.69, 20.926], [8.121, 7.554, 20.391], [9.972, -0.064, 24.555], [6.471, 5.184, 24.558], [8.162, 5.554, 17.153], [5.622, 5.749, 16.96], [8.247, 2.584, 20.406], [2.966, -0.066, 24.558], [2.976, 3.179, 20.737], [8.22, 4.863, 22.742], [1.223, 7.585, 22.541], [6.467, 2.377, 24.508], [9.969, 3.748, 23.038], [7.167, 1.322, 14.603], [9.532, 1.154, 19.893], [4.471, 1.821, 17.241], [7.164, 5.801, 15.294], [4.955, 6.9, 12.487], [4.52, 8.567, 18.458], [3.285, 8.761, 15.663], [2.901, -0.1, 14.023], [4.292, 0.876, 19.276], [7.126, 6.4, 12.958], [0.63, 3.092, 14.427], [10.152, 0.112, 17.197], [4.491, 1.288, 15.006], [8.548, 5.827, 19.708], [1.276, 8.785, 18.419], [6.3, 10.095, 19.218], [8.323, 3.395, 18.538], [6.634, 8.109, 15.815], [5.673, 3.617, 15.047], [1.352, 7.756, 16.519], [6.291, 0.464, 17.226], [7.93, 10.136, 16.009]]}, "notes_on_the_results": {"known_limit": "Where our DFT code holds a lanthanide's 4f shell in the core, it uses pslibrary's PAW files with an added f projector. That projector was set by agreement with VASP, so a repeat in VASP isn't wholly independent. "}, "run_times": ["melt and quench of 2 cells with the learned potential PET-MAD, 64 runs (164 atoms): 2,642 to 5,636 s each on 4 vCPUs (AMD EPYC, Intel Xeon).", "r²SCAN relaxation in our DFT code, 128 runs (164 atoms): 145 to 1,518 s each on 16 vCPUs (AMD EPYC, Intel Xeon).", "HSE06 single point in our DFT code, 4 runs (164 atoms): 459 to 726 s each on 16 vCPUs (AMD EPYC)."]}